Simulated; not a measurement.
{"formula": "SrIn4Sn", "space_group": "P6/mmm", "property": "orbital make-up of the electronic states", "method": {"name": "r²SCAN, with Löwdin's projections of the states", "program": "our DFT code", "known_error": "In our tests on 61 crystals, our DFT code and VASP agreed within 0.05 eV on a centre and 1 point on a share nine times in ten, but another choice of orbitals often changes a share by 10 to 60% of itself, and typically moves a centre by 0.1 eV, or by 0.3 for an early metal's d and 0.7 for a metal's p."}, "notes": ["Our DFT code projects the states on free atoms' orbitals, made orthogonal by Löwdin's method, and our own script averages over energy, so counts and shares are approximate.", "A shell's centre is the mean energy of the middle 80% of its filled states, over all its element's atoms, and its marks are the means around their 10% and 90% points. Its count includes its share of the bonds, so a formally empty shell has one too.", "Energies are from the Fermi level, and states are counted down to −17 eV. A shell may have gaps between its marks, so its centre is a mean and needn't be a level. Weight in a distant band can pull a mark far out, and the centre too.", "Densities of states are of both spins, and are converged to about 5%, except beside narrow peaks and in dips. Those at the Fermi level are averaged over about 0.1 eV, so beside a steep edge they take in its tail.", "The rest of the states lies in shells that aren't named, such as most elements' outer s, or in no orbital, as between the atoms. Most metals' empty p shells aren't projected on, so their neighbours' counts and shares take in part of that weight.", "The empty d shell of Sr is projected on for the shares, and not for the counts.", "The d shell of Sr is wide enough to take in part of the neighbours' states, so its weight at the Fermi level can be too high.", "These states are calculated without spin–orbit coupling, which would split In 5p and Sn 5p.", "The remaining notes are on the crystal's structure and ground state.", "r²SCAN puts grey tin, the reference for Sn, about 0.1 eV per atom too far below white tin, the metal (against the real difference in Mehl et al., arXiv:2010.07168). So a metal's formation energy can be about 0.1 eV too high for each Sn atom, as our fit to measured intermetallics also finds, with a wide scatter. That changes its energy above the hull only where elemental Sn is a competing phase."], "values": {"filled_shells": {"In 5s": {"electrons_per_atom": 1.3, "centre_eV": -5.13, "lower_mark_eV": -8.3, "upper_mark_eV": -1.5}, "In 5p": {"electrons_per_atom": 2.1, "centre_eV": -2.92, "lower_mark_eV": -7.5, "upper_mark_eV": -0.5}, "Sn 5s": {"electrons_per_atom": 1.6, "centre_eV": -6.36, "lower_mark_eV": -9.3, "upper_mark_eV": -1.5}, "Sn 5p": {"electrons_per_atom": 2.3, "centre_eV": -2.91, "lower_mark_eV": -7.0, "upper_mark_eV": -0.6}}, "states_at_the_fermi_level_per_eV_per_atom": 0.38, "mean_states_per_eV_per_atom_in_ranges_from_the_fermi_level": {"−1.5 to 0 eV": 0.47, "−0.3 to 0 eV": 0.41, "0 to 0.3 eV": 0.37, "0 to 1.5 eV": 0.45}, "shares_at_the_fermi_level_percent": {"In 5p": 49, "Sn 5p": 17, "Sr 4d": 15, "In 5s": 12, "Sn 5s": 4, "the rest": 3}, "states_at_the_fermi_level_per_eV_per_atom_of_its_element": {"Sr 4d": 0.35, "In 5s": 0.069, "In 5p": 0.28, "Sn 5s": 0.081, "Sn 5p": 0.38}}, "structure": {"cell": {"a": 5.211, "c": 7.099}, "sites": [["Sr", "1a", 0, 0, 0], ["In", "4h", "1/3", "2/3", 0.2741], ["Sn", "1b", 0, 0, 0.5]], "relaxed_in": "r²SCAN", "starting_structure": "a calculated one from the Alexandria database"}, "ground_state": {"method": "r²SCAN", "program": "our DFT code", "energy_above_hull_meV_per_atom": 63, "magnetic_order": "none"}, "notes_on_the_results": {"notes": ["Within 1.5 eV of the Fermi level the density of states, per eV and atom and averaged over about 0.1 eV, is highest (0.63) at −0.60 eV. Within 1.5 eV of the Fermi level it is lowest (0.32) at +0.05 eV."]}, "run_times": {"this_property": ["Our DFT code, r²SCAN single point with density of states, 2 runs (6 atoms, 320 k-points, 2,250-point k-mesh for the density of states): 26 to 33 s each on 4 vCPUs (AMD EPYC).", "Of these, the runs added for the analysis of the shells (methods run: r²SCAN) used 2.2 vCPU-minutes.", "Of these, the runs added for the analysis of the Fermi level (methods run: r²SCAN) used 1.7 vCPU-minutes.", "A calculation may also rest on runs that weren't added for it."]}}